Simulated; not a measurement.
{"formula": "Hf2Ti", "space_group": "Pnma", "property": "plasma frequency and Fermi velocity", "method": {"name": "r²SCAN", "program": "The DFT code and BoltzTraP2 26.3.1", "known_error": "In our tests on 28 metals, its plasma frequencies missed the measured ones by 13% in the median and were mostly too high, most of all in the magnets Fe and FeSn, at 1.7 and 2.6 times the measured."}, "notes": ["BoltzTraP2 interpolated the bands from 380 irreducible k-points. The sums over the Fermi surface are at 300 K, without spin–orbit coupling. The plasma frequency is Drude's, unscreened. All electrons are taken to have one mean free path λ, which isn't calculated. Correlations that make electrons heavier are left out."], "structure": {"cell": {"a": 8.419, "b": 3.055, "c": 9.67}, "sites": [["Hf", "4c", 0.0672, 0.25, 0.1345], ["Hf", "4c", 0.1028, 0.25, 0.6103], ["Ti", "4c", 0.2517, 0.25, 0.875]], "relaxed_in": "r²SCAN", "starting_structure": "a calculated one from the Open Quantum Materials Database"}, "values": {"plasma_frequency_eV": 2.02, "rms_fermi_velocity_1e5_m_per_s": 1.88, "resistivity_times_mean_free_path_1e-16_ohm_m2": 24.6, "lowest_plasma_frequency_eV": 1.95, "highest_plasma_frequency_eV": 2.08, "resistivity_times_mean_free_path_along_best_axis_1e-16_ohm_m2": 22.4, "resistivity_times_mean_free_path_along_worst_axis_1e-16_ohm_m2": 26.2}, "ground_state": {"method": "r²SCAN", "program": "dft", "energy_above_hull_meV_per_atom": 33, "magnetic_order": "none"}, "notes_on_the_results": {"notes": ["The plasma frequency is 2.08 eV along a, 2.03 along b and 1.95 along c, with a root mean square of 2.02. On their own k-mesh, these sums have 0.92 states per eV and atom at the Fermi level.", "The resistivity times λ is 22.4 × 10⁻¹⁶ Ω m² along a, 25.5 along b and 26.2 along c, with a harmonic mean of 24.6."]}, "run_times": {"this_property": ["r²SCAN single point with band energies, 5 runs (12 atoms, 180 k-points): from 16 s (bands at 69 k-points) to 57 s (bands at 320 k-points) on 16 vCPUs, summing to 2.6 min.", "BoltzTraP2, band interpolation and Boltzmann transport, 3 runs (12 atoms): from 3 s (12 bands, 69 irreducible k-points) to 3 s (13 bands, 380 irreducible k-points) on 4 vCPUs (Intel Xeon), summing to 9 s.", "Together these used 43 vCPU-minutes."]}}